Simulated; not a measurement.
{"formula": "C36H38N4O2", "space_group": "C2", "property": "refractive index and optical absorption", "method": {"name": "r²SCAN+rVV10 by independent particles, moved to HSE06's gap, without excitons, local fields, phonons or spin–orbit coupling", "program": "dft", "known_error": "In our tests on three crystals of molecules or rare-gas atoms the refractive index was 6 to 9% too high, partly because their relaxed cells are denser than the measured ones."}, "notes": ["Local fields, which are strong in a molecule or a molecular ion, would lower the index most along its bonds, and can halve the birefringence, though they hardly changed a carbonate's.", "The onsets rest on HSE06's gap, which is too narrow in such crystals, and leave out excitons, which lower a real edge and so take back much of that error, or reverse it. In our two tests, that gap lay 0.3 and 0.4 eV above the measured edge of absorption.", "Coordinates of k are in the reciprocal axes of the conventional cell.", "The remaining notes are on the crystal's structure and ground state.", "In a crystal of molecules, the gap in r²SCAN+rVV10 was typically 35 to 45% narrower than by G₀W₀ in our tests."], "values": {"refractive_index_at_long_wavelengths": 1.8, "electronic_permittivity": 3.24, "refractive_index_at_589_nm": 1.87, "refractive_index_at_589_nm_by_polarisation": {"at 38° from c": 1.63, "at 18° from a": 1.95, "along b": 2.01}, "birefringence_at_long_wavelengths": 0.314, "birefringence_at_589_nm": 0.383, "abbe_number": 13, "onset_of_direct_absorption_at_1_per_μm_eV": 3.45, "onset_above_band_gap_eV": 0.03, "onset_of_direct_absorption_at_10_per_μm_eV": 3.5, "direct_absorption_at_589_nm_per_μm": 0, "efficiency_of_an_ideal_solar_cell_0.5_μm_thick_by_direct_absorption_percent": 1.4}, "structure": {"cell": {"a": 16.207, "b": 9.35, "c": 10.056, "beta": 110.35}, "sites": [["C", "4c", 0.0127, 0, 0.2567], ["C", "4c", 0.0247, 0.1474, 0.2806], ["C", "4c", 0.0487, 0.5756, 0.0214], ["C", "4c", 0.0518, 0.9252, 0.6983], ["C", "4c", 0.0612, 0.9267, 0.1834], ["C", "4c", 0.0802, 0.2245, 0.2296], ["C", "4c", 0.0942, 0.471, 0.9764], ["C", "4c", 0.0967, 0.6885, 0.1072], ["C", "4c", 0.104, 0.5023, 0.6234], ["C", "4c", 0.1147, 0.008, 0.1282], ["C", "4c", 0.1205, 0.6407, 0.5564], ["C", "4c", 0.1231, 0.1538, 0.1499], ["C", "4c", 0.1435, 0.7634, 0.664], ["C", "4c", 0.1568, 0.9083, 0.6012], ["C", "4c", 0.185, 0.4791, 0.01], ["C", "4c", 0.1878, 0.6962, 0.1405], ["C", "4c", 0.1936, 0.6181, 0.4959], ["C", "4c", 0.2314, 0.5931, 0.0904], ["H", "4c", 0.0114, 0.2001, 0.6608], ["H", "4c", -0.0022, 0.7425, 0.1858], ["H", "4c", 0.0499, 0.5129, 0.6636], ["H", "4c", 0.0576, 0.3832, 0.9125], ["H", "4c", 0.0605, 0.672, 0.4696], ["H", "4c", 0.0888, 0.3387, 0.248], ["H", "4c", 0.0892, 0.4146, 0.5468], ["H", "4c", 0.1402, 0.9057, 0.4863], ["H", "4c", 0.1472, 0.9556, 0.064], ["H", "4c", 0.1629, 0.4732, 0.713], ["H", "4c", 0.1632, 0.2138, 0.1032], ["H", "4c", 0.1733, 0.5379, 0.4119], ["H", "4c", 0.2025, 0.7324, 0.7528], ["H", "4c", 0.2096, 0.7153, 0.4496], ["H", "4c", 0.2224, 0.9528, 0.6511], ["H", "4c", 0.1978, 0.1001, 0.8812], ["H", "4c", 0.2192, 0.3967, 0.9735], ["H", "4c", 0.2248, 0.7801, 0.2102], ["H", "4c", 0.2538, 0.5805, 0.578], ["O", "4c", 0.0952, 0.0044, 0.6308], ["N", "4c", 0.0506, 0.7824, 0.1632], ["N", "4c", 0.0733, 0.7927, 0.7207]], "relaxed_in": "r²SCAN+rVV10", "starting_structure": "a measured one from the Crystallography Open Database"}, "ground_state": {"method": "r²SCAN+rVV10", "program": "dft", "energy_above_hull_meV_per_atom": 158, "magnetic_order": "none"}, "notes_on_the_results": {"notes": ["Every transition is moved up by 0.68 eV, which makes the least direct gap 3.44 eV, as in HSE06. That is also its band gap, to within 0.02 eV.", "The transition across r²SCAN+rVV10's least direct gap, at the zone-boundary point k = (1, 0, −0.5), is weak: its Kane energy 2|p|²/m is 0.10 eV, as a mean over polarisations. The first transition at that point whose mean Kane energy is 1 eV or more lies 0.94 eV higher. But absorption is strong just above that gap, so the transition across the least direct gap doesn't describe the edge.", "Some polarisation reaches 1 per μm at 3.44 eV, and at 3.61 eV all of them do, a spread of 0.17 eV. The first polarisation lies along b and the last at 52° from c, 90° apart.", "Up to 10 eV, the mean ε₂, smoothed by 0.1 eV, has 5 peaks, of which the lowest in energy and the most prominent are 2.3 at 3.7 eV, 2.6 at 4.1 eV, 2.6 at 4.7 eV and 2.9 at 5.4 eV.", "The remaining notes are on the crystal's structure and ground state.", "Its volume ends 7% smaller than in the measured structure from which it began. The calculation leaves out thermal and zero-point expansion."]}, "run_times": {"this_property": ["HSE06 single point with band energies (80 atoms, 18 k-points, bands at 4 k-points): 58 s on 32 vCPUs (Intel Xeon).", "r²SCAN+rVV10 single point with independent-particle optics (80 atoms, 3×3×3 k-mesh, 288 bands, k·p interpolation between the k-points): 44 s on 16 vCPUs (AMD EPYC).", "r²SCAN+rVV10 single point with independent-particle optics (80 atoms, 3×3×3 k-mesh, 1 k-point for the optics, 109 empty bands): 28 s on 16 vCPUs (AMD EPYC).", "Together these used 50 vCPU-minutes."]}}